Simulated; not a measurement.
{"formula": "Ca4PdPt3", "space_group": "P4/mmm", "property": "plasma frequency and Fermi velocity", "method": {"name": "r²SCAN", "program": "The DFT code and BoltzTraP2 26.3.1", "known_error": "In our tests on 28 metals, its plasma frequencies missed the measured ones by 13% in the median and were mostly too high, most of all in the magnets Fe and FeSn, at 1.7 and 2.6 times the measured."}, "notes": ["BoltzTraP2 interpolated the bands from 770 irreducible k-points. The sums over the Fermi surface are at 300 K, without spin–orbit coupling. The plasma frequency is Drude's, unscreened. All electrons are taken to have one mean free path λ, which isn't calculated. Correlations that make electrons heavier are left out."], "structure": {"cell": {"a": 4.912, "c": 6.939}, "sites": [["Ca", "4i", 0, 0.5, 0.2533], ["Pd", "1a", 0, 0, 0], ["Pt", "1b", 0, 0, 0.5], ["Pt", "1c", 0.5, 0.5, 0], ["Pt", "1d", 0.5, 0.5, 0.5]], "relaxed_in": "r²SCAN", "starting_structure": "a calculated one from the Alexandria database"}, "values": {"plasma_frequency_eV": 3.0, "rms_fermi_velocity_1e5_m_per_s": 5.76, "resistivity_times_mean_free_path_1e-16_ohm_m2": 34.5, "lowest_plasma_frequency_eV": 2.64, "highest_plasma_frequency_eV": 3.16, "resistivity_times_mean_free_path_along_best_axis_1e-16_ohm_m2": 31.5, "resistivity_times_mean_free_path_along_worst_axis_1e-16_ohm_m2": 42.8}, "ground_state": {"method": "r²SCAN", "program": "dft", "energy_above_hull_meV_per_atom": 34, "magnetic_order": "none"}, "notes_on_the_results": {"notes": ["The plasma frequency is 3.16 eV in the ab plane and 2.64 along c, with a root mean square of 3.00. On their own k-mesh, these sums have 0.22 states per eV and atom at the Fermi level.", "The resistivity times λ is 31.5 × 10⁻¹⁶ Ω m² in the ab plane and 42.8 along c, with a harmonic mean of 34.5."]}, "run_times": {"this_property": ["r²SCAN single point with band energies, 2 runs (8 atoms, 256 k-points): 15 s (bands at 60 k-points) and 16 s (bands at 126 k-points) on 4 vCPUs (AMD EPYC).", "r²SCAN single point with band energies, 5 runs (8 atoms, 256 k-points): from 10 s (bands at 320 k-points) to 14 s (bands at 770 k-points) on 16 vCPUs (AMD EPYC), summing to 58 s.", "BoltzTraP2, band interpolation and Boltzmann transport, 4 runs (8 atoms, 7 bands): from 9 s (60 irreducible k-points) to 15 s (770 irreducible k-points) on 4 vCPUs (AMD EPYC), summing to 43 s.", "Together these used 20 vCPU-minutes."]}}